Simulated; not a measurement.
{"formula": "BaCuBi", "space_group": "P-6m2", "property": "orbital make-up of the electronic states", "method": {"name": "r²SCAN+rVV10, with Löwdin's projections of the states", "program": "our DFT code", "known_error": "In our tests on 61 crystals, our DFT code and VASP agreed within 0.05 eV on a centre and 1 point on a share nine times in ten, but another choice of orbitals often changes a share by 10 to 60% of itself, and typically moves a centre by 0.1 eV, or by 0.3 for an early metal's d and 0.7 for a metal's p."}, "notes": ["Our DFT code projects the states on free atoms' orbitals, made orthogonal by Löwdin's method, and our own script averages over energy, so counts and shares are approximate.", "A shell's centre is the mean energy of the middle 80% of its filled states, over all its element's atoms, and its marks are the means around their 10% and 90% points. Its count includes its share of the bonds, so a formally empty shell has one too.", "Energies are from the Fermi level, and states are counted down to −12 eV, or −17 for Ba 5p, Bi 6s and Bi 6p. A shell may have gaps between its marks, so its centre is a mean and needn't be a level. Weight in a distant band can pull a mark far out, and the centre too.", "Densities of states are of both spins, and are converged to about 5%, except beside narrow peaks and in dips. Those at the Fermi level are averaged over about 0.1 eV, so beside a steep edge they take in its tail.", "The rest of the states lies in shells that aren't named, such as most elements' outer s, or in no orbital, as between the atoms. Most metals' empty p shells aren't projected on, so their neighbours' counts and shares take in part of that weight.", "The empty d shell of Ba is projected on for the shares, and not for the counts.", "The d shell of Ba is wide enough to take in part of the neighbours' states, so its weight at the Fermi level can be too high.", "These states are calculated without spin–orbit coupling, which would split Ba 5p and Bi 6p."], "caution": "Some of these results are doubtful; see the notes after them.", "values": {"filled_shells": {"Ba 5p": {"electrons_per_atom": 6.0, "centre_eV": -14.27, "lower_mark_eV": -14.5, "upper_mark_eV": -13.8}, "Cu 3d": {"electrons_per_atom": 9.9, "centre_eV": -3.08, "lower_mark_eV": -3.6, "upper_mark_eV": -2.3}, "Bi 6s": {"electrons_per_atom": 1.8, "centre_eV": -11.06, "lower_mark_eV": -11.8, "upper_mark_eV": -8.9}, "Bi 6p": {"electrons_per_atom": 4.6, "centre_eV": -2.57, "lower_mark_eV": -4.6, "upper_mark_eV": -1.1}}, "states_at_the_fermi_level_per_eV_per_atom": 0.087, "mean_states_per_eV_per_atom_in_ranges_from_the_fermi_level": {"−1.5 to 0 eV": 0.37, "−0.3 to 0 eV": 0.035, "0 to 0.3 eV": 0.54, "0 to 1.5 eV": 0.46}, "shares_at_the_fermi_level_percent": {"Ba 5d": 56, "Bi 6p": 13, "Cu 3d": 1, "the rest": 28}, "states_at_the_fermi_level_per_eV_per_atom_of_its_element": {"Ba 5d": 0.15, "Cu 3d": 0.004, "Bi 6s": 0.001, "Bi 6p": 0.035}}, "structure": {"cell": {"a": 4.655, "c": 4.846}, "sites": [["Ba", "1a", 0, 0, 0], ["Cu", "1d", "1/3", "2/3", 0.5], ["Bi", "1f", "2/3", "1/3", 0.5]], "relaxed_in": "r²SCAN+rVV10", "starting_structure": "a calculated one from the Alexandria database"}, "ground_state": {"method": "r²SCAN+rVV10", "program": "our DFT code", "energy_above_hull_meV_per_atom": 77, "magnetic_order": "none"}, "notes_on_the_results": {"notes": ["Averaged over about 0.1 eV, the curve that gives the ranges' means has 0.194 at its own Fermi level, so the figures at the Fermi level depend much on how the states are smeared and sampled.", "Within 1.5 eV of the Fermi level the density of states, per eV and atom and averaged over about 0.1 eV, is highest (1.10) at −1.35 eV. Within 1.5 eV of the Fermi level it is lowest (0.035) at −0.15 eV.", "The remaining notes are on the crystal's structure and ground state.", "Another structure of this formula, a measured one (COD 1527798) in space group P6_3/mmc, lies 15 meV per atom below the crystal.", "The ground state's bands, in r²SCAN+rVV10, touch or overlap only slightly, and that functional can close a real gap.", "Spin–orbit coupling takes the ground state's density of states at the Fermi level from 0.09 to 0.14 per eV per atom."]}, "run_times": {"this_property": ["Our DFT code, r²SCAN+rVV10 single point with density of states, 2 runs (3 atoms, 648 k-points, 3,584-point k-mesh for the density of states): 36 to 39 s each on 4 vCPUs (Intel Xeon).", "Of these, the runs added for the analysis of the shells (methods run: r²SCAN+rVV10) used 2.4 vCPU-minutes.", "Of these, the runs added for the analysis of the Fermi level (methods run: r²SCAN+rVV10) used 2.6 vCPU-minutes.", "A calculation may also rest on runs that weren't added for it."]}}